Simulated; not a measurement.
{"formula": "KNiGa2(PO4)3·2H2O", "space_group": "C2/c", "property": "band gap", "method": {"name": "HSE06, without phonons or spin–orbit coupling", "program": "dft", "known_error": "In our tests on 44 magnetic insulators of 3d metals, HSE06 missed the measured gap, mostly an edge of absorption, by 0.7 eV on average, and was usually too wide."}, "notes": ["The least direct gap is taken within one spin.", "Excitations within a partly filled d shell can absorb light far below this gap.", "Coordinates of k are in the reciprocal axes of the conventional cell.", "The remaining notes are on the crystal's structure and ground state.", "r²SCAN+U can choose the wrong magnetic order, or give one to a crystal that really has none."], "caution": "The crystal's structure or ground state is in some doubt; see the notes after the results.", "values": {"band_gap_eV": 5.97, "gap_type": "between opposite spins", "valence_top_at": "Γ", "conduction_bottom_at": "zone-boundary point k = (0.5, 0.5, −0.5)", "least_direct_gap_eV": 6.0, "least_direct_gap_at": "Γ", "sizes_of_the_largest_moments_within_atomic_spheres_μB": {"Ni": 1.74}}, "structure": {"cell": {"a": 13.237, "b": 10.138, "c": 8.839, "beta": 107.56}, "sites": [["K", "4e", 0, 0.1356, 0.25], ["Ni", "4e", 0, 0.7748, 0.25], ["Ga", "8f", 0.172, 0.4248, 0.5687], ["H", "8f", 0.1403, 0.2763, 0.0462], ["H", "8f", 0.1436, 0.128, 0.9975], ["P", "4e", 0, 0.5014, 0.25], ["P", "8f", 0.2095, 0.1265, 0.6806], ["O", "8f", 0.0576, 0.4086, 0.3852], ["O", "8f", 0.0737, 0.4007, 0.7004], ["O", "8f", 0.099, 0.1005, 0.6905], ["O", "8f", 0.0966, 0.2037, 0.9878], ["O", "8f", 0.2049, 0.4098, 0.1606], ["O", "8f", 0.2243, 0.0426, 0.5433], ["O", "8f", 0.2372, 0.2716, 0.6591]], "relaxed_in": "r²SCAN+U (U = 2.4 eV on Ni)", "starting_structure": "a measured one from the Crystallography Open Database"}, "ground_state": {"method": "r²SCAN+U", "program": "dft", "energy_above_hull_meV_per_atom": 0, "band_gap_eV": 4.67, "magnetic_order": "ferromagnetic", "kind_of_order_is_decided_in_this_method": false}, "notes_on_the_results": {"notes": ["The valence top is in the majority spin, and the conduction bottom in the other.", "The remaining notes are on the crystal's structure and ground state.", "The magnetic order is undecided, since the lowest states are too close to rank with confidence.", "The gap depends on the order: in r²SCAN+U and on the same k-points, another state, with opposed spins and no net moment, has a gap that is 0.06 eV wider."]}, "run_times": {"this_property": ["HSE06 single point with band energies (50 atoms, 12 k-points, bands at 3 k-points, spin-polarised): 86 s on 16 vCPUs (AMD EPYC)."]}}